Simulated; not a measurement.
{"material": "In₀.₅Al₀.₁₂₅Ga₀.₃₇₅As₀.₈₁₂₅P₀.₁₈₇₅/Hg₀.₁₈₇₅Zn₀.₄₃₇₅Cd₀.₃₇₅S₀.₄₃₇₅Se₀.₃₇₅Te₀.₁₈₇₅ on InP(110)", "family": "junctions between semiconductors of different families", "design": {"substrate": "InP", "face": "110", "first": "In0.5Al0.125Ga0.375As0.8125P0.1875", "second": "Hg0.1875Zn0.4375Cd0.375S0.4375Se0.375Te0.1875"}, "junction": "In₀.₅Al₀.₁₂₅Ga₀.₃₇₅As₀.₈₁₂₅P₀.₁₈₇₅/Hg₀.₁₈₇₅Zn₀.₄₃₇₅Cd₀.₃₇₅S₀.₄₃₇₅Se₀.₃₇₅Te₀.₁₈₇₅ on InP(110)", "substrate": "InP", "face": "110", "method": "VASP. Each layer is strained to the substrate's lattice and relaxed in r²SCAN+rVV10. Its band edges are HSE06's, plus the shift that spin–orbit coupling gives the valence edge in r²SCAN. A superlattice of the two, relaxed in r²SCAN, lines them up. An alloy's conduction edge is the centre of its lowest unfolded valley. Its valence edge comes from the centre of its cell's three top levels, split again by the standard three-band formula, with its parents' calculated splitting under this strain and the cell's own strength of spin–orbit coupling.", "check_against_measurements": {"summary": "Against 14 measured junctions between families, the barrier for holes missed by 0.38 eV on average and by up to 0.75. Ten have germanium or its tin alloy as one side, six of them from one laboratory, and all ten steps came out too large in size. Only two join a III–V to a II–VI, and both came out about 0.2 eV too small. The other two, with silicon and copper chloride, came out 0.6 eV too small, and silicon-rich layers were left out of these rules after that was seen. Ten were measured on (001), where the offset depends on the interface's make-up, and all were calculated on (110). Barriers for electrons missed by 0.34 on average, their changes were no better than predicting none, and the gaps weren't scored.", "properties": {"barrier for holes": {"bar": "missed, with values 0.38 eV off on average against a bar of 0.34, though its error in a change is 0.17 where predicting no change has 0.49", "least_change_taken_as_resolved": "0.65 eV"}}, "failed": {"barrier for electrons": "an error in a change of 0.34 eV, against a bar of 0.17 and 0.33 for predicting no change"}}, "limits": "The atoms are at rest and the interfaces abrupt. Each layer is taken as coherent and uniform, whether or not it could be grown so. This method's gaps are mostly too small, by up to about 0.3 eV in cubic III–V compounds, 0.5 in cubic II–VI ones and 0.9 in ZnO, so it can close a narrow gap that is really open. Real interfaces between families mix and dope each other, which is left out. Against the centre of the top levels in cells of 256 atoms, in r²SCAN without spin–orbit coupling, an alloy's valence edge was mostly within 0.04 eV, but up to 0.12 too low in alloys of very unlike anions, whose highest, partly localised level lay up to 0.18 above it. The small cell also mixes the valleys, so the conduction edge can lie 0.3 eV above the cell's lowest level, and is then uncertain by about 0.1.", "definition": "A barrier is the step in energy that a carrier meets in passing from the first layer into the second, as the mean of the superlattice's two interfaces. For electrons it is the second layer's conduction edge less the first's, and for holes the first layer's valence edge less the second's.", "barriers_eV": {"HSE06": {"electrons": -0.045, "holes": 0.554}, "HSE06 with spin–orbit coupling": {"electrons": -0.045, "holes": 0.495}}, "alignment_as_calculated": "of type II, with electrons in the second layer and holes in the first, whose edges lie 0.87 eV apart, though its smaller barrier is near enough to zero for the method's error to change the type", "first_layer": {"material": "In0.5Al0.125Ga0.375As0.8125P0.1875", "cell": "one special quasirandom structure of 32 atoms", "unstrained_a_by_Vegards_law_A": 5.832, "mean_strain_in_plane_percent": 0.91, "strain_along_growth_axis_percent": -0.58, "mean_tensile_stress_in_plane_GPa": 1.4, "mean_bond_lengths_A": {"Al–As": 2.467, "Al–P": 2.388, "Ga–As": 2.479, "Ga–P": 2.408, "In–As": 2.626, "In–P": 2.569}, "band_gap_eV": {"HSE06": 0.984, "HSE06 with spin–orbit coupling": 0.916}, "HSE06_valleys_above_conduction_edge_eV": {"Γ": [0.0], "L": [0.66, 0.66, 0.8, 0.82], "X": [1.09, 1.09, 0.97], "Δ": [1.14, 1.12, 1.04]}, "splitting_of_top_two_valence_bands_from_its_parents_under_this_strain_eV": 0.072, "small_cells_own_highest_level_above_the_valence_edge_eV": 0.019, "structure_before_relaxing": {"cell_A": [[8.323, 0.0, 0.0], [0.0, 11.77, 0.0], [0.0, 0.0, 8.203]], "symbols": ["In", "As", "Ga", "As", "In", "As", "Ga", "As", "In", "As", "In", "As", "Ga", "P", "Ga", "As", "In", "As", "In", "As", "Al", "As", "Ga", "P", "Al", "As", "In", "As", "Ga", "As", "In", "P"], "positions_A": [[0.0, 0.0, 1.025], [0.0, 1.471, 3.076], [2.081, 2.942, 3.076], [2.081, 4.414, 1.025], [0.0, 0.0, 5.127], [0.0, 1.471, 7.178], [2.081, 2.942, 7.178], [2.081, 4.414, 5.127], [0.0, 5.885, 1.025], [0.0, 7.356, 3.076], [2.081, 8.828, 3.076], [2.081, 10.299, 1.025], [0.0, 5.885, 5.127], [0.0, 7.356, 7.178], [2.081, 8.828, 7.178], [2.081, 10.299, 5.127], [4.161, 0.0, 1.025], [4.161, 1.471, 3.076], [6.242, 2.942, 3.076], [6.242, 4.414, 1.025], [4.161, 0.0, 5.127], [4.161, 1.471, 7.178], [6.242, 2.942, 7.178], [6.242, 4.414, 5.127], [4.161, 5.885, 1.025], [4.161, 7.356, 3.076], [6.242, 8.828, 3.076], [6.242, 10.299, 1.025], [4.161, 5.885, 5.127], [4.161, 7.356, 7.178], [6.242, 8.828, 7.178], [6.242, 10.299, 5.127]]}, "structure_after_relaxing": {"cell_A": [[8.323, 0.0, 0.0], [0.0, 11.77, 0.0], [0.0, 0.0, 8.199]], "symbols": ["In", "As", "Ga", "As", "In", "As", "Ga", "As", "In", "As", "In", "As", "Ga", "P", "Ga", "As", "In", "As", "In", "As", "Al", "As", "Ga", "P", "Al", "As", "In", "As", "Ga", "As", "In", "P"], "positions_A": [[0.034, 0.055, 0.979], [0.095, 1.59, 3.085], [2.11, 2.981, 3.123], [2.182, 4.326, 1.025], [-0.01, 0.01, 5.158], [-0.015, 1.703, 7.15], [2.112, 2.985, 7.135], [2.078, 4.437, 5.137], [0.033, 5.871, 0.954], [-0.024, 7.248, 3.196], [2.112, 8.75, 3.12], [2.071, 10.166, 0.905], [-0.013, 5.846, 5.204], [0.089, 7.353, 7.053], [2.066, 8.715, 7.116], [2.183, 10.298, 5.238], [4.127, 0.043, 0.974], [4.068, 1.474, 3.189], [6.215, 3.029, 3.147], [6.148, 4.436, 0.917], [4.176, 0.003, 5.165], [4.178, 1.592, 7.047], [6.211, 3.047, 7.099], [6.251, 4.534, 5.238], [4.137, 5.826, 0.994], [4.177, 7.133, 3.091], [6.199, 8.808, 3.156], [6.249, 10.294, 1.02], [4.181, 5.797, 5.169], [4.069, 7.251, 7.166], [6.248, 8.769, 7.102], [6.135, 10.409, 5.141]]}}, "second_layer": {"material": "Hg0.1875Zn0.4375Cd0.375S0.4375Se0.375Te0.1875", "cell": "one special quasirandom structure of 32 atoms", "unstrained_a_by_Vegards_law_A": 5.883, "mean_strain_in_plane_percent": 0.03, "strain_along_growth_axis_percent": -0.74, "mean_tensile_stress_in_plane_GPa": -0.1, "mean_bond_lengths_A": {"Cd–S": 2.548, "Cd–Se": 2.636, "Cd–Te": 2.781, "Hg–S": 2.579, "Hg–Se": 2.665, "Hg–Te": 2.75, "Zn–S": 2.358, "Zn–Se": 2.473, "Zn–Te": 2.604}, "band_gap_eV": {"HSE06": 1.493, "HSE06 with spin–orbit coupling": 1.367}, "HSE06_valleys_above_conduction_edge_eV": {"Γ": [0.0], "L": [1.43, 1.32, 1.69, 1.59], "X": [2.15, 2.14, 1.95], "Δ": [2.25, 2.24, 2.05]}, "splitting_of_top_two_valence_bands_from_its_parents_under_this_strain_eV": 0.002, "small_cells_own_highest_level_above_the_valence_edge_eV": 0.136, "structure_before_relaxing": {"cell_A": [[8.323, 0.0, 0.0], [0.0, 11.77, 0.0], [0.0, 0.0, 8.318]], "symbols": ["Cd", "Se", "Zn", "S", "Cd", "S", "Zn", "Se", "Hg", "Se", "Cd", "S", "Zn", "Te", "Zn", "S", "Hg", "Se", "Cd", "Se", "Zn", "S", "Hg", "Te", "Zn", "Se", "Cd", "S", "Zn", "S", "Cd", "Te"], "positions_A": [[0.0, 0.0, 1.04], [0.0, 1.471, 3.119], [2.081, 2.942, 3.119], [2.081, 4.414, 1.04], [0.0, 0.0, 5.199], [0.0, 1.471, 7.278], [2.081, 2.942, 7.278], [2.081, 4.414, 5.199], [0.0, 5.885, 1.04], [0.0, 7.356, 3.119], [2.081, 8.828, 3.119], [2.081, 10.299, 1.04], [0.0, 5.885, 5.199], [0.0, 7.356, 7.278], [2.081, 8.828, 7.278], [2.081, 10.299, 5.199], [4.161, 0.0, 1.04], [4.161, 1.471, 3.119], [6.242, 2.942, 3.119], [6.242, 4.414, 1.04], [4.161, 0.0, 5.199], [4.161, 1.471, 7.278], [6.242, 2.942, 7.278], [6.242, 4.414, 5.199], [4.161, 5.885, 1.04], [4.161, 7.356, 3.119], [6.242, 8.828, 3.119], [6.242, 10.299, 1.04], [4.161, 5.885, 5.199], [4.161, 7.356, 7.278], [6.242, 8.828, 7.278], [6.242, 10.299, 5.199]]}, "structure_after_relaxing": {"cell_A": [[8.323, 0.0, 0.0], [0.0, 11.77, 0.0], [0.0, 0.0, 8.258]], "symbols": ["Cd", "Se", "Zn", "S", "Cd", "S", "Zn", "Se", "Hg", "Se", "Cd", "S", "Zn", "Te", "Zn", "S", "Hg", "Se", "Cd", "Se", "Zn", "S", "Hg", "Te", "Zn", "Se", "Cd", "S", "Zn", "S", "Cd", "Te"], "positions_A": [[0.075, -0.086, 0.946], [0.171, 1.559, 3.037], [2.117, 3.066, 3.017], [2.241, 4.261, 0.998], [0.248, 0.111, 5.253], [0.195, 1.604, 7.299], [2.115, 2.958, 7.275], [2.11, 4.364, 5.169], [0.083, 5.677, 1.007], [0.081, 7.31, 3.135], [2.143, 8.95, 3.142], [2.134, 10.195, 0.922], [0.191, 5.87, 5.077], [0.135, 7.431, 7.139], [2.274, 8.909, 7.252], [2.25, 10.296, 5.327], [4.145, 0.034, 0.999], [3.946, 1.454, 3.225], [6.18, 2.813, 3.06], [6.053, 4.447, 1.009], [3.948, 0.121, 5.293], [3.977, 1.51, 7.157], [6.235, 2.794, 7.173], [6.223, 4.635, 5.141], [4.008, 5.822, 0.946], [4.073, 7.16, 3.052], [6.191, 8.729, 3.025], [6.241, 10.327, 1.033], [3.974, 5.985, 5.25], [3.956, 7.244, 7.274], [6.015, 8.732, 7.323], [6.143, 10.5, 5.18]]}}, "superlattice_before_relaxing": {"cell_A": [[8.323, 0.0, 0.0], [0.0, 11.77, 0.0], [0.0, 0.0, 32.916]], "symbols": ["In", "As", "Ga", "As", "In", "As", "Ga", "As", "In", "As", "In", "As", "Ga", "P", "Ga", "As", "In", "As", "In", "As", "Al", "As", "Ga", "P", "Al", "As", "In", "As", "Ga", "As", "In", "P", "In", "As", "Ga", "As", "In", "As", "Ga", "As", "In", "As", "In", "As", "Ga", "P", "Ga", "As", "In", "As", "In", "As", "Al", "As", "Ga", "P", "Al", "As", "In", "As", "Ga", "As", "In", "P", "Cd", "Se", "Zn", "S", "Cd", "S", "Zn", "Se", "Hg", "Se", "Cd", "S", "Zn", "Te", "Zn", "S", "Hg", "Se", "Cd", "Se", "Zn", "S", "Hg", "Te", "Zn", "Se", "Cd", "S", "Zn", "S", "Cd", "Te", "Cd", "Se", "Zn", "S", "Cd", "S", "Zn", "Se", "Hg", "Se", "Cd", "S", "Zn", "Te", "Zn", "S", "Hg", "Se", "Cd", "Se", "Zn", "S", "Hg", "Te", "Zn", "Se", "Cd", "S", "Zn", "S", "Cd", "Te"], "positions_A": [[0.034, 0.055, 0.979], [0.095, 1.59, 3.085], [2.11, 2.981, 3.123], [2.182, 4.326, 1.025], [8.313, 0.01, 5.158], [8.307, 1.703, 7.15], [2.112, 2.985, 7.135], [2.078, 4.437, 5.137], [0.033, 5.871, 0.954], [8.299, 7.248, 3.196], [2.112, 8.75, 3.12], [2.071, 10.166, 0.905], [8.309, 5.846, 5.204], [0.089, 7.353, 7.053], [2.066, 8.715, 7.116], [2.183, 10.298, 5.238], [4.127, 0.043, 0.974], [4.068, 1.474, 3.189], [6.215, 3.029, 3.147], [6.148, 4.436, 0.917], [4.176, 0.003, 5.165], [4.178, 1.592, 7.047], [6.211, 3.047, 7.099], [6.251, 4.534, 5.238], [4.137, 5.826, 0.994], [4.177, 7.133, 3.091], [6.199, 8.808, 3.156], [6.249, 10.294, 1.02], [4.181, 5.797, 5.169], [4.069, 7.251, 7.166], [6.248, 8.769, 7.102], [6.135, 10.409, 5.141], [0.034, 0.055, 9.179], [0.095, 1.59, 11.285], [2.11, 2.981, 11.323], [2.182, 4.326, 9.224], [8.313, 0.01, 13.357], [8.307, 1.703, 15.35], [2.112, 2.985, 15.334], [2.078, 4.437, 13.336], [0.033, 5.871, 9.153], [8.299, 7.248, 11.395], [2.112, 8.75, 11.319], [2.071, 10.166, 9.105], [8.309, 5.846, 13.403], [0.089, 7.353, 15.252], [2.066, 8.715, 15.315], [2.183, 10.298, 13.438], [4.127, 0.043, 9.174], [4.068, 1.474, 11.388], [6.215, 3.029, 11.346], [6.148, 4.436, 9.116], [4.176, 0.003, 13.364], [4.178, 1.592, 15.247], [6.211, 3.047, 15.299], [6.251, 4.534, 13.437], [4.137, 5.826, 9.194], [4.177, 7.133, 11.29], [6.199, 8.808, 11.356], [6.249, 10.294, 9.219], [4.181, 5.797, 13.368], [4.069, 7.251, 15.366], [6.248, 8.769, 15.302], [6.135, 10.409, 13.34], [0.075, 11.684, 17.345], [0.171, 1.559, 19.436], [2.117, 3.066, 19.416], [2.241, 4.261, 17.396], [0.248, 0.111, 21.652], [0.195, 1.604, 23.698], [2.115, 2.958, 23.673], [2.11, 4.364, 21.568], [0.083, 5.677, 17.406], [0.081, 7.31, 19.534], [2.143, 8.95, 19.541], [2.134, 10.195, 17.321], [0.191, 5.87, 21.476], [0.135, 7.431, 23.538], [2.274, 8.909, 23.651], [2.25, 10.296, 21.726], [4.145, 0.034, 17.398], [3.946, 1.454, 19.624], [6.18, 2.813, 19.459], [6.053, 4.447, 17.408], [3.948, 0.121, 21.692], [3.977, 1.51, 23.556], [6.235, 2.794, 23.572], [6.223, 4.635, 21.54], [4.008, 5.822, 17.345], [4.073, 7.16, 19.451], [6.191, 8.729, 19.424], [6.241, 10.327, 17.432], [3.974, 5.985, 21.649], [3.956, 7.244, 23.672], [6.015, 8.732, 23.722], [6.143, 10.5, 21.578], [0.075, 11.684, 25.604], [0.171, 1.559, 27.695], [2.117, 3.066, 27.674], [2.241, 4.261, 25.655], [0.248, 0.111, 29.911], [0.195, 1.604, 31.956], [2.115, 2.958, 31.932], [2.11, 4.364, 29.826], [0.083, 5.677, 25.665], [0.081, 7.31, 27.792], [2.143, 8.95, 27.8], [2.134, 10.195, 25.579], [0.191, 5.87, 29.735], [0.135, 7.431, 31.796], [2.274, 8.909, 31.91], [2.25, 10.296, 29.985], [4.145, 0.034, 25.657], [3.946, 1.454, 27.882], [6.18, 2.813, 27.718], [6.053, 4.447, 25.667], [3.948, 0.121, 29.95], [3.977, 1.51, 31.814], [6.235, 2.794, 31.831], [6.223, 4.635, 29.798], [4.008, 5.822, 25.604], [4.073, 7.16, 27.71], [6.191, 8.729, 27.683], [6.241, 10.327, 25.691], [3.974, 5.985, 29.907], [3.956, 7.244, 31.931], [6.015, 8.732, 31.981], [6.143, 10.5, 29.837]]}, "superlattice_after_relaxing": {"cell_A": [[8.323, 0.0, 0.0], [0.0, 11.77, 0.0], [0.0, 0.0, 32.916]], "symbols": ["In", "As", "Ga", "As", "In", "As", "Ga", "As", "In", "As", "In", "As", "Ga", "P", "Ga", "As", "In", "As", "In", "As", "Al", "As", "Ga", "P", "Al", "As", "In", "As", "Ga", "As", "In", "P", "In", "As", "Ga", "As", "In", "As", "Ga", "As", "In", "As", "In", "As", "Ga", "P", "Ga", "As", "In", "As", "In", "As", "Al", "As", "Ga", "P", "Al", "As", "In", "As", "Ga", "As", "In", "P", "Cd", "Se", "Zn", "S", "Cd", "S", "Zn", "Se", "Hg", "Se", "Cd", "S", "Zn", "Te", "Zn", "S", "Hg", "Se", "Cd", "Se", "Zn", "S", "Hg", "Te", "Zn", "Se", "Cd", "S", "Zn", "S", "Cd", "Te", "Cd", "Se", "Zn", "S", "Cd", "S", "Zn", "Se", "Hg", "Se", "Cd", "S", "Zn", "Te", "Zn", "S", "Hg", "Se", "Cd", "Se", "Zn", "S", "Hg", "Te", "Zn", "Se", "Cd", "S", "Zn", "S", "Cd", "Te"], "positions_A": [[0.094, 0.053, 1.002], [0.096, 1.683, 3.058], [2.125, 3.069, 3.168], [2.225, 4.306, 1.032], [8.308, 0.115, 5.153], [8.305, 1.798, 7.164], [2.11, 3.085, 7.17], [2.076, 4.539, 5.173], [0.08, 5.781, 1.189], [8.297, 7.374, 3.264], [2.123, 8.855, 3.156], [2.141, 10.225, 0.925], [8.315, 5.965, 5.259], [0.091, 7.457, 7.106], [2.063, 8.817, 7.157], [2.176, 10.398, 5.28], [4.118, 0.117, 1.064], [4.072, 1.568, 3.249], [6.208, 3.11, 3.286], [6.103, 4.555, 1.129], [4.178, 0.081, 5.206], [4.176, 1.692, 7.072], [6.209, 3.147, 7.163], [6.259, 4.648, 5.326], [4.077, 5.909, 0.988], [4.178, 7.241, 3.08], [6.189, 8.944, 3.157], [6.239, 10.403, 1.005], [4.184, 5.898, 5.175], [4.064, 7.348, 7.184], [6.246, 8.863, 7.147], [6.139, 10.497, 5.185], [0.035, 0.149, 9.195], [0.087, 1.675, 11.311], [2.102, 3.064, 11.367], [2.181, 4.417, 9.268], [8.307, 0.13, 13.409], [8.289, 1.741, 15.462], [2.07, 3.026, 15.367], [2.072, 4.525, 13.388], [0.034, 5.961, 9.181], [8.294, 7.353, 11.399], [2.106, 8.855, 11.369], [2.073, 10.264, 9.149], [8.308, 5.937, 13.383], [0.08, 7.472, 15.191], [2.084, 8.77, 15.333], [2.173, 10.403, 13.496], [4.123, 0.14, 9.19], [4.062, 1.562, 11.402], [6.209, 3.115, 11.376], [6.142, 4.537, 9.168], [4.166, 0.092, 13.371], [4.172, 1.7, 15.221], [6.236, 3.107, 15.261], [6.245, 4.637, 13.449], [4.13, 5.926, 9.218], [4.167, 7.235, 11.315], [6.19, 8.911, 11.4], [6.244, 10.394, 9.261], [4.17, 5.907, 13.397], [4.048, 7.289, 15.428], [6.2, 8.813, 15.313], [6.13, 10.509, 13.399], [0.028, 11.68, 17.334], [0.17, 1.463, 19.48], [2.114, 2.961, 19.392], [2.172, 4.268, 17.398], [0.246, -0.005, 21.674], [0.188, 1.508, 23.696], [2.117, 2.845, 23.655], [2.121, 4.249, 21.546], [0.11, 5.967, 17.136], [0.093, 7.196, 19.504], [2.14, 8.862, 19.51], [2.076, 10.104, 17.273], [0.186, 5.721, 21.429], [0.134, 7.307, 23.482], [2.273, 8.794, 23.595], [2.261, 10.203, 21.689], [4.148, 0.044, 17.162], [3.935, 1.329, 19.54], [6.17, 2.691, 19.329], [6.132, 4.422, 17.305], [3.948, 0.054, 21.634], [3.981, 1.406, 23.525], [6.236, 2.714, 23.512], [6.209, 4.501, 21.44], [4.023, 5.757, 17.347], [4.062, 7.056, 19.474], [6.194, 8.59, 19.403], [6.245, 10.197, 17.411], [3.976, 5.873, 21.649], [3.967, 7.139, 23.654], [6.023, 8.637, 23.655], [6.136, 10.406, 21.518], [0.079, 11.578, 25.59], [0.18, 1.45, 27.673], [2.119, 2.962, 27.633], [2.238, 4.165, 25.621], [0.234, -0.01, 29.885], [0.169, 1.555, 31.884], [2.112, 2.904, 31.923], [2.119, 4.261, 29.778], [0.079, 5.591, 25.646], [0.088, 7.198, 27.792], [2.156, 8.834, 27.741], [2.133, 10.079, 25.528], [0.18, 5.736, 29.725], [0.146, 7.336, 31.778], [2.275, 8.864, 31.853], [2.261, 10.206, 29.911], [4.146, -0.078, 25.624], [3.952, 1.355, 27.845], [6.192, 2.705, 27.68], [6.059, 4.341, 25.628], [3.96, 0.043, 29.926], [3.991, 1.449, 31.8], [6.217, 2.91, 32.108], [6.241, 4.466, 29.804], [4.011, 5.713, 25.579], [4.084, 7.045, 27.688], [6.199, 8.609, 27.612], [6.245, 10.216, 25.635], [4.019, 5.823, 29.859], [3.994, 7.154, 31.91], [6.048, 8.716, 31.97], [6.134, 10.389, 29.753]]}, "run_times": ["r²SCAN+rVV10 relaxation of a strained layer in VASP, 2 runs (32 atoms): 1,191 to 4,374 s each on 16 vCPUs (AMD EPYC).", "r²SCAN and HSE06 levels of a strained layer in VASP, 2 runs (32 atoms): 1,396 to 1,982 s each on 16 vCPUs (AMD EPYC).", "r²SCAN levels of a strained layer, without and with spin–orbit coupling, in VASP, 2 runs (32 atoms): 859 to 1,260 s each on 16 vCPUs (Intel Xeon).", "r²SCAN relaxation of the superlattice in VASP (128 atoms): 3,979 s on 60 vCPUs (AMD EPYC)."]}